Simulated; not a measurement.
{"formula": "Gd2O2(CO3)", "space_group": "Cmcm", "property": "a calculation that gave no result", "of": {"calculation": "magnetocrystalline anisotropy", "settings": {"functional": "r2SCAN", "self-consistent": true}}, "method": {"name": "magnetocrystalline anisotropy, for the crystal as relaxed in r²SCAN", "program": "dft"}, "notes": ["The remaining notes are on the crystal's structure and ground state.", "The gap in r²SCAN is typically 20 to 30% too narrow, by our tests.", "r²SCAN can choose the wrong magnetic order, or give one to a crystal that really has none."], "structure": {"cell": {"a": 3.826, "b": 6.915, "c": 15.305}, "sites": [["Gd", "8f", 0, 0.1651, 0.0939], ["C", "4c", 0, 0.428, 0.25], ["O", "4c", 0, 0.2444, 0.25], ["O", "8f", 0, 0.1638, 0.5574], ["O", "8f", 0, 0.4843, 0.6757]], "relaxed_in": "r²SCAN", "starting_structure": "a calculated one, made by putting other elements into a structure from the Materials Project or the Crystallography Open Database and relaxing it with the learned potential PET-OMat"}, "ground_state": {"method": "r²SCAN", "program": "dft", "energy_above_hull_meV_per_atom": 0, "magnetic_order": "antiferromagnetic"}, "notes_on_the_results": {"notes": ["The anisotropy is not settled, since the spins' response to spin–orbit coupling comes out unstable. An unstable response may be the method's fault, or the calculated collinear order may be no minimum."]}, "run_times": {"this_calculation": ["r²SCAN single point with force-theorem magnetic anisotropy, stopped by an error, 3 runs (16 atoms, 60 k-points, spin-polarised): 51 to 99 s each on 16 vCPUs (Intel Xeon), summing to 3.5 min."]}}